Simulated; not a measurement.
{"material": "amorphous SiO₂/largely crystalline HfO₂ with an oxide layer of Ce, at 3.6×10¹⁴ cations/cm²", "family": "thinner and thicker dipole layers between amorphous silica and largely crystalline hafnia", "design": {"dopant": "Ce", "codopant": null, "share": 50, "cations": 4}, "added_cations_1e14_per_cm2": {"Ce": 3.63}, "method": "Learned potentials made this structure. NEP89 quenched the two films, and PET-MAD relaxed them, and then, with every mass set to 25 u, melted the middle of the stack at 5000 K, held it at 3200 K for 4.5 ps, cooled it to 1400 K in 9 ps and then to 100 K, and relaxed it. r²SCAN at 500 eV (PAW, Γ point, dipole correction) then relaxed it for up to 12 steps, towards 0.12 eV/Å. Atoms tagged 0 stayed where the potentials put them, and those tagged 2 moved as one body. The undoped stacks' and crystalline oxides' values were calculated beforehand in the DFT code, with the same PAW files. A threshold shift is the vacuum step of a blank, which is the same stack with a layer of HfO₂, less this stack's. The blank's layer has as many cations as this one. What HSE06 adds to the blank is taken from a blank with eight. No cell was tested for whether bonds still join the silica to the hafnia.", "check_against_measurements": "At this dose the method failed its check. With La, Al and Y, mean shifts from the blank were 0.165 V off, where predicting no shift gives 0.166, though the three came out in the measured order. From the stack with no layer, which wasn't the check's zero, they were 0.05 V off. The measured values were interpolated or scaled from other doses, and the other elements and quantities are unchecked at this one. No measured shift was compared for Ce.", "limits": "There is no silicon channel, gate metal or fixed charge, and the layer was put at the interface by hand. The potentials have no explicit long-range electrostatics. PET-MAD's energies favour large dipoles more than r²SCAN's do, so it probably exaggerates differences between layers. The slab's free faces can set its gap. The melt's height is fixed by an assumed volume for each oxide, which the added thickness mostly repeats.", "note": "This is one small glass. Its step scatters from glass to glass by 0.6 to 1.2 V, depending on the layer, so only the mean of many is a prediction. A state's shares are as the DFT code divides it among the atoms, and another division would give other shares.", "zero_of_the_shifts": "The blank only adds HfO₂ to HfO₂, which should shift nothing, yet its vacuum step lies 0.21 ± 0.05 V from that of the stack with no layer, for an unknown cause. So the zero of these shifts is unsure by about that much, and those from the blank were mostly more negative than the measured ones.", "threshold_shift_of_all_cells_V": {"mean": -0.343, "standard_error": 0.061, "cells": 125, "mean_from_the_stack_with_no_layer": -0.133}, "r2SCAN": {"vacuum_step_hafnia_less_silica_eV": -1.048, "slab_gap_eV": 0.985, "highest_filled_state_shares": {"Si": 0.0, "O": 0.95, "Hf": 0.04, "Ce": 0.0}, "lowest_empty_state_shares": {"Si": 0.0, "O": 0.04, "Hf": 0.0, "Ce": 0.96}, "threshold_shift_V": -0.392, "largest_force_left_eV_per_angstrom": 0.081, "dopants": {"Ce": {"effective_coordination_number": 4.9, "oxygen_bond_angstrom": 2.221, "share_of_its_oxygens_on_Si": 0.56, "share_of_its_oxygens_on_Hf": 0.61}}, "Si_O_Si_bridges": 39, "oxygens_on_one_Si": 18, "O_O_bonds": 0}, "structure_from_the_learned_potentials": {"cell_angstrom": [10.5, 10.5, 28.0], "elements": "Si Si Si O O Si O Si O O O O O Si O Si O Si O O O Si O O Si O O O O O Si Si Si O Si Si O Si O O O O Si O Si O O O O O Si Si O O O Si Si O O O Si O O Si O O O O O O O O O O Hf O Hf Hf Hf O O Hf O O O O O O Hf Hf O Hf Hf O O Hf Hf O O Hf Hf Hf O O O Hf O Hf O Hf Hf O O O O O Hf O O Hf O O O O O O O O O O Hf O O O O O Hf O O Hf O O O Hf O O O Ce O O O Ce O Ce O Ce", "tags": "011111111000010101011101111100100011001111100111110000000001000010010111211122221121122112212122121221212111221211121122111121211211222121222221111111111111", "positions_angstrom": [[6.223, 4.49, 6.492], [6.4, 4.506, 9.588], [8.505, 2.454, 10.692], [5.396, 2.298, 12.221], [7.917, 3.395, 15.738], [1.056, 5.855, 10.771], [0.835, 4.975, 9.434], [6.702, 5.936, 13.598], [0.321, 7.306, 10.649], [4.187, 0.811, 5.842], [7.568, 8.087, 5.944], [6.368, 3.982, 8.02], [7.666, 4.291, 5.745], [3.428, 7.479, 11.234], [9.73, 7.758, 7.425], [4.345, 1.073, 11.966], [4.166, 2.169, 8.036], [5.631, 3.298, 17.372], [9.373, 4.705, 7.679], [8.968, 2.582, 12.215], [4.966, 10.299, 12.727], [2.649, 7.585, 14.091], [4.89, 8.663, 6.297], [5.418, 6.094, 14.614], [7.83, 1.009, 17.829], [6.931, 6.027, 9.904], [3.448, 8.366, 15.241], [6.798, 9.048, 10.488], [3.679, 10.112, 8.136], [10.27, 10.38, 7.152], [7.289, 10.285, 9.415], [9.988, 9.17, 8.166], [6.169, 7.696, 6.753], [6.127, 0.39, 8.317], [6.292, 7.527, 9.92], [5.133, 3.885, 12.037], [9.416, 6.224, 5.395], [9.2, 7.764, 5.89], [9.749, 2.933, 9.792], [3.801, 4.264, 12.878], [2.566, 8.777, 10.816], [0.185, 9.744, 11.52], [0.986, 8.812, 10.466], [8.571, 9.499, 8.843], [10.389, 3.931, 8.692], [4.803, 7.452, 10.448], [7.856, 0.98, 10.35], [7.375, 3.513, 10.342], [2.643, 6.137, 10.816], [9.065, 8.226, 14.098], [9.216, 4.729, 6.049], [3.746, 9.859, 6.515], [6.428, 7.874, 8.376], [5.076, 3.48, 5.887], [2.205, 9.547, 5.975], [0.645, 10.102, 5.819], [0.906, 2.618, 6.15], [0.977, 9.071, 8.786], [0.717, 1.18, 5.347], [5.022, 4.324, 10.459], [3.995, 2.358, 6.416], [5.842, 6.102, 6.454], [2.51, 2.918, 6.024], [4.596, 0.791, 8.798], [4.439, 0.807, 10.362], [0.59, 2.769, 7.77], [10.373, 3.712, 5.473], [2.844, 1.513, 12.345], [10.183, 8.895, 5.124], [6.439, 8.697, 15.078], [8.415, 0.139, 13.536], [3.672, 7.534, 12.821], [9.768, 4.656, 21.054], [8.023, 5.762, 14.537], [5.038, 7.577, 16.054], [0.959, 1.055, 19.237], [1.019, 0.521, 21.347], [6.268, 8.43, 22.444], [2.764, 3.183, 22.446], [6.268, 9.904, 21.054], [5.188, 3.313, 15.816], [10.302, 2.914, 18.94], [6.267, 1.931, 20.861], [4.186, 0.251, 19.257], [4.459, 5.754, 19.298], [4.516, 1.886, 22.819], [1.018, 1.892, 22.819], [6.4, 4.731, 17.755], [2.798, 5.305, 18.288], [9.767, 3.185, 22.446], [2.769, 9.906, 21.06], [10.028, 7.124, 18.7], [6.264, 3.182, 22.446], [9.318, 4.256, 17.99], [1.018, 7.14, 22.82], [9.771, 8.434, 22.448], [3.888, 4.547, 14.945], [2.768, 1.934, 20.861], [6.808, 7.171, 12.566], [4.517, 0.52, 21.346], [4.515, 5.768, 21.339], [0.207, 10.205, 17.722], [6.271, 7.18, 20.857], [3.949, 5.662, 16.634], [8.013, 1.887, 22.817], [8.391, 8.666, 16.059], [9.479, 1.552, 17.616], [2.914, 1.631, 18.678], [8.018, 7.137, 22.813], [1.017, 5.773, 21.343], [6.197, 6.638, 18.755], [1.014, 4.334, 22.872], [7.983, 0.44, 19.292], [1.652, 3.405, 18.348], [6.418, 4.562, 12.785], [4.516, 4.328, 22.867], [2.961, 8.848, 18.795], [9.664, 6.648, 16.583], [9.774, 1.936, 20.862], [2.768, 8.432, 22.446], [7.039, 7.056, 16.898], [6.669, 2.133, 17.771], [8.154, 6.309, 19.2], [0.892, 8.764, 19.049], [8.016, 4.329, 22.868], [4.952, 8.141, 18.054], [9.77, 9.906, 21.059], [9.177, 8.825, 17.96], [0.949, 5.76, 19.247], [6.267, 4.653, 21.054], [8.158, 5.158, 16.661], [7.684, 0.017, 16.564], [4.519, 7.135, 22.813], [2.766, 7.183, 20.859], [9.778, 7.186, 20.86], [4.219, 3.154, 18.205], [8.016, 5.768, 21.342], [2.223, 6.058, 14.516], [2.764, 4.656, 21.057], [8.017, 0.518, 21.346], [4.52, 9.576, 22.871], [8.016, 9.578, 22.872], [1.02, 9.582, 22.876], [10.358, 9.827, 13.584], [1.211, 8.232, 13.704], [10.298, 4.14, 14.464], [2.479, 7.219, 17.855], [8.758, 2.291, 14.314], [0.576, 5.115, 12.125], [2.406, 3.233, 14.983], [2.322, 10.367, 17.538], [10.337, 6.173, 14.127], [0.296, 1.292, 13.943], [6.81, 9.286, 13.007], [10.287, 9.751, 15.798], [1.512, 2.996, 13.186]]}, "structure_after_r2SCAN": {"cell_angstrom": [10.5, 10.5, 28.0], "elements": "Si Si Si O O Si O Si O O O O O Si O Si O Si O O O Si O O Si O O O O O Si Si Si O Si Si O Si O O O O Si O Si O O O O O Si Si O O O Si Si O O O Si O O Si O O O O O O O O O O Hf O Hf Hf Hf O O Hf O O O O O O Hf Hf O Hf Hf O O Hf Hf O O Hf Hf Hf O O O Hf O Hf O Hf Hf O O O O O Hf O O Hf O O O O O O O O O O Hf O O O O O Hf O O Hf O O O Hf O O O Ce O O O Ce O Ce O Ce", "tags": "011111111000010101011101111100100011001111100111110000000001000010010111211122221121122112212122121221212111221211121122111121211211222121222221111111111111", "positions_angstrom": [[6.223, 4.49, 6.492], [6.407, 4.502, 9.578], [8.505, 2.455, 10.709], [5.421, 2.284, 12.194], [7.935, 3.406, 15.706], [1.064, 5.86, 10.76], [0.833, 4.977, 9.429], [6.749, 5.929, 13.533], [0.331, 7.31, 10.65], [4.187, 0.811, 5.842], [7.568, 8.087, 5.944], [6.368, 3.982, 8.02], [7.666, 4.291, 5.745], [3.443, 7.467, 11.202], [9.73, 7.758, 7.425], [4.381, 1.047, 11.961], [4.166, 2.169, 8.036], [5.688, 3.292, 17.296], [9.373, 4.705, 7.679], [8.921, 2.577, 12.246], [5.02, 10.276, 12.71], [2.695, 7.578, 14.056], [4.89, 8.663, 6.297], [5.473, 6.108, 14.551], [7.892, 1.015, 17.745], [6.953, 6.018, 9.895], [3.507, 8.368, 15.19], [6.8, 9.05, 10.477], [3.679, 10.112, 8.136], [10.27, 10.38, 7.152], [7.29, 10.292, 9.407], [9.988, 9.17, 8.166], [6.169, 7.696, 6.753], [6.127, 0.39, 8.317], [6.312, 7.518, 9.916], [5.143, 3.867, 12.0], [9.416, 6.224, 5.395], [9.2, 7.764, 5.89], [9.754, 2.94, 9.81], [3.809, 4.233, 12.848], [2.58, 8.769, 10.804], [0.207, 9.755, 11.495], [1.003, 8.809, 10.45], [8.571, 9.499, 8.843], [10.389, 3.931, 8.692], [4.818, 7.438, 10.421], [7.867, 0.974, 10.356], [7.37, 3.498, 10.33], [2.652, 6.132, 10.783], [9.133, 8.199, 14.032], [9.216, 4.729, 6.049], [3.746, 9.859, 6.515], [6.428, 7.874, 8.376], [5.076, 3.48, 5.887], [2.205, 9.547, 5.975], [0.645, 10.102, 5.819], [0.906, 2.618, 6.15], [0.977, 9.071, 8.786], [0.717, 1.18, 5.347], [5.018, 4.313, 10.43], [3.995, 2.358, 6.416], [5.842, 6.102, 6.454], [2.51, 2.918, 6.024], [4.596, 0.791, 8.798], [4.436, 0.792, 10.359], [0.59, 2.769, 7.77], [10.373, 3.712, 5.473], [2.887, 1.473, 12.371], [10.183, 8.895, 5.124], [6.5, 8.685, 15.01], [8.482, 0.108, 13.536], [3.707, 7.5, 12.785], [9.836, 4.697, 20.982], [8.075, 5.738, 14.462], [5.088, 7.575, 16.008], [0.998, 1.069, 19.158], [1.087, 0.562, 21.274], [6.336, 8.47, 22.371], [2.832, 3.224, 22.374], [6.336, 9.944, 20.982], [5.25, 3.305, 15.734], [10.351, 2.912, 18.86], [6.335, 1.972, 20.789], [4.237, 0.281, 19.18], [4.528, 5.772, 19.232], [4.584, 1.927, 22.747], [1.086, 1.932, 22.747], [6.46, 4.715, 17.693], [2.865, 5.316, 18.243], [9.836, 3.226, 22.374], [2.837, 9.947, 20.988], [10.093, 7.13, 18.642], [6.333, 3.223, 22.373], [9.408, 4.278, 17.904], [1.086, 7.18, 22.747], [9.839, 8.475, 22.376], [3.951, 4.551, 14.912], [2.836, 1.974, 20.788], [6.883, 7.158, 12.495], [4.586, 0.56, 21.273], [4.583, 5.809, 21.267], [0.251, 10.201, 17.674], [6.339, 7.221, 20.785], [4.035, 5.669, 16.582], [8.082, 1.928, 22.745], [8.442, 8.651, 15.992], [9.529, 1.572, 17.486], [2.962, 1.64, 18.586], [8.087, 7.178, 22.74], [1.085, 5.814, 21.271], [6.263, 6.65, 18.698], [1.082, 4.374, 22.8], [8.096, 0.47, 19.21], [1.697, 3.416, 18.301], [6.421, 4.567, 12.725], [4.584, 4.369, 22.795], [3.019, 8.857, 18.733], [9.723, 6.654, 16.476], [9.842, 1.977, 20.79], [2.836, 8.473, 22.374], [7.095, 7.052, 16.834], [6.699, 2.102, 17.692], [8.224, 6.303, 19.116], [0.955, 8.766, 18.986], [8.084, 4.37, 22.796], [5.027, 8.158, 18.0], [9.838, 9.947, 20.987], [9.226, 8.808, 17.893], [1.024, 5.789, 19.181], [6.335, 4.694, 20.982], [8.203, 5.157, 16.614], [7.741, 0.007, 16.493], [4.587, 7.176, 22.74], [2.834, 7.224, 20.787], [9.846, 7.226, 20.788], [4.264, 3.167, 18.114], [8.084, 5.809, 21.269], [2.259, 6.057, 14.494], [2.833, 4.697, 20.985], [8.086, 0.559, 21.274], [4.588, 9.617, 22.798], [8.084, 9.619, 22.799], [1.088, 9.623, 22.804], [10.426, 9.811, 13.553], [1.266, 8.228, 13.665], [10.349, 4.084, 14.439], [2.559, 7.229, 17.778], [8.854, 2.231, 14.372], [0.605, 5.124, 12.122], [2.452, 3.268, 14.989], [2.357, 10.371, 17.468], [10.383, 6.153, 14.119], [0.371, 1.274, 13.911], [6.873, 9.276, 12.958], [10.335, 9.742, 15.744], [1.584, 2.99, 13.17]]}, "run_times": ["melt and quench of 2 cells with the learned potential PET-MAD, 64 runs (156 atoms): 2,606 to 5,207 s each on 4 vCPUs (AMD EPYC, Intel Xeon).", "r²SCAN relaxation, 128 runs (156 atoms): 310 to 4,120 s each on 16 vCPUs (AMD EPYC, Intel Xeon).", "HSE06 single point, 4 runs (156 atoms): 414 to 1,351 s each on 16 vCPUs (AMD EPYC)."]}